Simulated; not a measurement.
{"series": "recombinative desorption, as the reaction changes (crystal: Si; face: (001)-2×1; cover of the other sites: H; site: neighbouring atoms of two dimers in one row; a guest atom: with one C atom as the first atom's partner in its dimer)", "what_changes": "the reaction", "about": "These values are gathered from the members' own records, and the series may have further members that aren't given here. A pair of members is compared in the methods that have both. The methods disagree on it if two put it in opposite orders, each by more than any stated margin, and it's otherwise too close to tell if one is within that margin. Signs are counted likewise. A percentage is null where the mean size is within the margin. Agreement between methods doesn't show that they're right.", "quantities": [{"quantity": "the barrier from the lowest earlier minimum on the surface to the saddle, in eV", "methods_and_checks": [{"for": ["Cl* + H* → HCl(g), at neighbouring atoms of two dimers in one row (Si–Cl and Si–H)"], "about": "Plane-wave PAW DFT on slabs in the DFT code, with no zero-point terms. A learned potential proposed the structures, r²SCAN+rVV10 converged them, and any other method is a single point on those. This sort of step missed our check against measurements. Against 6 measured barriers to the desorption of H₂ from Si, Ge and diamond, and of HCl and HBr from Ge, with zero-point terms added and the lowest of our mechanisms for each, r²SCAN+rVV10 was off by 0.33 eV on average (15% of their mean size), and too high in 4. On the same structures the error was 0.34 eV (15%) in HSE06-D3(BJ), 0.43 eV (19%) in rev-vdW-DF2, 0.49 eV (21%) in RPBE. Of 8 differences over 0.3 eV between those cases, r²SCAN+rVV10 had the right sign in 8, and was off by 0.63 eV (39%) on average. Most of the references rest on desorption peaks with an assumed prefactor, and are uncertain by about 15%. The largest misses, on diamond, are each for one mechanism. RPBE has no dispersion term, so can put a state that dispersion binds, as it does a large adsorbed molecule, far too high. The methods' agreement is therefore also counted without it. A value “on a cluster” is a hybrid's on the slab, corrected to the named method on a cluster that is cut from it, and so isn't independent of that hybrid's."}, {"for": ["H* + H* → H₂(g), at neighbouring atoms of two dimers in one row (Si–H and Si–H)"], "about": "Plane-wave PAW DFT on slabs in the DFT code, with no zero-point terms. A learned potential proposed the structures, r²SCAN+rVV10 converged them, and any other method is a single point on those. This sort of step missed our check against measurements. Against 6 measured barriers to the desorption of H₂ from Si, Ge and diamond, and of HCl and HBr from Ge, with zero-point terms added and the lowest of our mechanisms for each, r²SCAN+rVV10 was off by 0.33 eV on average (15% of their mean size), and too high in 4. On the same structures the error was 0.34 eV (15%) in HSE06-D3(BJ), 0.43 eV (19%) in rev-vdW-DF2, 0.49 eV (21%) in RPBE. Of 8 differences over 0.3 eV between those cases, r²SCAN+rVV10 had the right sign in 8, and was off by 0.63 eV (39%) on average. Most of the references rest on desorption peaks with an assumed prefactor, and are uncertain by about 15%. The largest misses, on diamond, are each for one mechanism. RPBE has no dispersion term, so can put a state that dispersion binds, as it does a large adsorbed molecule, far too high. The methods' agreement is therefore also counted without it."}], "members": [{"member": "Cl* + H* → HCl(g), at neighbouring atoms of two dimers in one row (Si–Cl and Si–H)", "note": "Its own record lists a doubt. Its saddle is very loose, or another motion's.", "r²SCAN+rVV10": 3.22, "CCSD(T) on a cluster": 3.29, "HSE06-D3(BJ)": 3.18, "rev-vdW-DF2": 2.93, "RPBE": 2.87, "ωB97M-V on a cluster": 3.31}, {"member": "H* + H* → H₂(g), at neighbouring atoms of two dimers in one row (Si–H and Si–H)", "r²SCAN+rVV10": 2.4, "HSE06-D3(BJ)": 2.4, "rev-vdW-DF2": 2.14, "RPBE": 2.18}], "agreement": {"margin": 0.03, "all methods but CCSD(T) on a cluster and RPBE and ωB97M-V on a cluster": {"on_each_member's_sign": {"agree": 2, "disagree": 0}, "on_each_pair's_order": {"agree": 1, "disagree": 0}}, "all methods": {"on_each_member's_sign": {"agree": 2, "disagree": 0}, "on_each_pair's_order": {"agree": 1, "disagree": 0}}, "HSE06-D3(BJ) against r²SCAN+rVV10": {"on_each_member's_sign": {"agree": 2, "disagree": 0}, "on_each_pair's_order": {"agree": 1, "disagree": 0}, "mean_difference": -0.02, "mean_absolute_difference_as_percent_of_the_mean_size": 0.7, "mean_absolute_difference_in_changes_between_members_as_percent_of_their_mean_size": 4.9}, "rev-vdW-DF2 against r²SCAN+rVV10": {"on_each_member's_sign": {"agree": 2, "disagree": 0}, "on_each_pair's_order": {"agree": 1, "disagree": 0}, "mean_difference": -0.275, "mean_absolute_difference_as_percent_of_the_mean_size": 9.8, "mean_absolute_difference_in_changes_between_members_as_percent_of_their_mean_size": 3.7}, "RPBE against r²SCAN+rVV10": {"on_each_member's_sign": {"agree": 2, "disagree": 0}, "on_each_pair's_order": {"agree": 1, "disagree": 0}, "mean_difference": -0.285, "mean_absolute_difference_as_percent_of_the_mean_size": 10.1, "mean_absolute_difference_in_changes_between_members_as_percent_of_their_mean_size": 15.9}}}, {"quantity": "the largest rise on the whole way from the reactants to the products, any desorption included, in eV", "methods_and_checks": [{"for": ["Cl* + H* → HCl(g), at neighbouring atoms of two dimers in one row (Si–Cl and Si–H)"], "about": "Plane-wave PAW DFT on slabs in the DFT code, with no zero-point terms. A learned potential proposed the structures, r²SCAN+rVV10 converged them, and any other method is a single point on those. This sort of step missed our check against measurements. Against 6 measured barriers to the desorption of H₂ from Si, Ge and diamond, and of HCl and HBr from Ge, with zero-point terms added and the lowest of our mechanisms for each, r²SCAN+rVV10 was off by 0.33 eV on average (15% of their mean size), and too high in 4. On the same structures the error was 0.34 eV (15%) in HSE06-D3(BJ), 0.43 eV (19%) in rev-vdW-DF2, 0.49 eV (21%) in RPBE. Of 8 differences over 0.3 eV between those cases, r²SCAN+rVV10 had the right sign in 8, and was off by 0.63 eV (39%) on average. Most of the references rest on desorption peaks with an assumed prefactor, and are uncertain by about 15%. The largest misses, on diamond, are each for one mechanism. RPBE has no dispersion term, so can put a state that dispersion binds, as it does a large adsorbed molecule, far too high. The methods' agreement is therefore also counted without it. A value “on a cluster” is a hybrid's on the slab, corrected to the named method on a cluster that is cut from it, and so isn't independent of that hybrid's."}, {"for": ["H* + H* → H₂(g), at neighbouring atoms of two dimers in one row (Si–H and Si–H)"], "about": "Plane-wave PAW DFT on slabs in the DFT code, with no zero-point terms. A learned potential proposed the structures, r²SCAN+rVV10 converged them, and any other method is a single point on those. This sort of step missed our check against measurements. Against 6 measured barriers to the desorption of H₂ from Si, Ge and diamond, and of HCl and HBr from Ge, with zero-point terms added and the lowest of our mechanisms for each, r²SCAN+rVV10 was off by 0.33 eV on average (15% of their mean size), and too high in 4. On the same structures the error was 0.34 eV (15%) in HSE06-D3(BJ), 0.43 eV (19%) in rev-vdW-DF2, 0.49 eV (21%) in RPBE. Of 8 differences over 0.3 eV between those cases, r²SCAN+rVV10 had the right sign in 8, and was off by 0.63 eV (39%) on average. Most of the references rest on desorption peaks with an assumed prefactor, and are uncertain by about 15%. The largest misses, on diamond, are each for one mechanism. RPBE has no dispersion term, so can put a state that dispersion binds, as it does a large adsorbed molecule, far too high. The methods' agreement is therefore also counted without it."}], "members": [{"member": "Cl* + H* → HCl(g), at neighbouring atoms of two dimers in one row (Si–Cl and Si–H)", "note": "Its own record lists a doubt.", "r²SCAN+rVV10": 3.32, "HSE06-D3(BJ)": 3.32, "rev-vdW-DF2": 3.23, "RPBE": 2.87}, {"member": "H* + H* → H₂(g), at neighbouring atoms of two dimers in one row (Si–H and Si–H)", "r²SCAN+rVV10": 2.4, "HSE06-D3(BJ)": 2.43, "rev-vdW-DF2": 2.31, "RPBE": 2.18}], "agreement": {"margin": 0.03, "all methods but RPBE": {"on_each_member's_sign": {"agree": 2, "disagree": 0}, "on_each_pair's_order": {"agree": 1, "disagree": 0}}, "all methods": {"on_each_member's_sign": {"agree": 2, "disagree": 0}, "on_each_pair's_order": {"agree": 1, "disagree": 0}}, "HSE06-D3(BJ) against r²SCAN+rVV10": {"on_each_member's_sign": {"agree": 2, "disagree": 0}, "on_each_pair's_order": {"agree": 1, "disagree": 0}, "mean_difference": 0.015, "mean_absolute_difference_as_percent_of_the_mean_size": 0.5, "mean_absolute_difference_in_changes_between_members_as_percent_of_their_mean_size": 3.3}, "rev-vdW-DF2 against r²SCAN+rVV10": {"on_each_member's_sign": {"agree": 2, "disagree": 0}, "on_each_pair's_order": {"agree": 1, "disagree": 0}, "mean_difference": -0.09, "mean_absolute_difference_as_percent_of_the_mean_size": 3.1, "mean_absolute_difference_in_changes_between_members_as_percent_of_their_mean_size": 0.0}, "RPBE against r²SCAN+rVV10": {"on_each_member's_sign": {"agree": 2, "disagree": 0}, "on_each_pair's_order": {"agree": 1, "disagree": 0}, "mean_difference": -0.335, "mean_absolute_difference_as_percent_of_the_mean_size": 11.7, "mean_absolute_difference_in_changes_between_members_as_percent_of_their_mean_size": 25.0}}}, {"quantity": "the reaction energy, in eV", "methods_and_checks": [{"for": ["Cl* + H* → HCl(g), at neighbouring atoms of two dimers in one row (Si–Cl and Si–H)"], "about": "Plane-wave PAW DFT on slabs in the DFT code, with no zero-point terms. A learned potential proposed the structures, r²SCAN+rVV10 converged them, and any other method is a single point on those. This sort of step missed our check against measurements. Against 6 measured barriers to the desorption of H₂ from Si, Ge and diamond, and of HCl and HBr from Ge, with zero-point terms added and the lowest of our mechanisms for each, r²SCAN+rVV10 was off by 0.33 eV on average (15% of their mean size), and too high in 4. On the same structures the error was 0.34 eV (15%) in HSE06-D3(BJ), 0.43 eV (19%) in rev-vdW-DF2, 0.49 eV (21%) in RPBE. Of 8 differences over 0.3 eV between those cases, r²SCAN+rVV10 had the right sign in 8, and was off by 0.63 eV (39%) on average. Most of the references rest on desorption peaks with an assumed prefactor, and are uncertain by about 15%. The largest misses, on diamond, are each for one mechanism. RPBE has no dispersion term, so can put a state that dispersion binds, as it does a large adsorbed molecule, far too high. The methods' agreement is therefore also counted without it. A value “on a cluster” is a hybrid's on the slab, corrected to the named method on a cluster that is cut from it, and so isn't independent of that hybrid's."}, {"for": ["H* + H* → H₂(g), at neighbouring atoms of two dimers in one row (Si–H and Si–H)"], "about": "Plane-wave PAW DFT on slabs in the DFT code, with no zero-point terms. A learned potential proposed the structures, r²SCAN+rVV10 converged them, and any other method is a single point on those. This sort of step missed our check against measurements. Against 6 measured barriers to the desorption of H₂ from Si, Ge and diamond, and of HCl and HBr from Ge, with zero-point terms added and the lowest of our mechanisms for each, r²SCAN+rVV10 was off by 0.33 eV on average (15% of their mean size), and too high in 4. On the same structures the error was 0.34 eV (15%) in HSE06-D3(BJ), 0.43 eV (19%) in rev-vdW-DF2, 0.49 eV (21%) in RPBE. Of 8 differences over 0.3 eV between those cases, r²SCAN+rVV10 had the right sign in 8, and was off by 0.63 eV (39%) on average. Most of the references rest on desorption peaks with an assumed prefactor, and are uncertain by about 15%. The largest misses, on diamond, are each for one mechanism. RPBE has no dispersion term, so can put a state that dispersion binds, as it does a large adsorbed molecule, far too high. The methods' agreement is therefore also counted without it."}], "members": [{"member": "Cl* + H* → HCl(g), at neighbouring atoms of two dimers in one row (Si–Cl and Si–H)", "note": "Its own record lists a doubt.", "r²SCAN+rVV10": 3.32, "HSE06-D3(BJ)": 3.32, "rev-vdW-DF2": 3.23, "RPBE": 2.87}, {"member": "H* + H* → H₂(g), at neighbouring atoms of two dimers in one row (Si–H and Si–H)", "r²SCAN+rVV10": 2.39, "HSE06-D3(BJ)": 2.43, "rev-vdW-DF2": 2.31, "RPBE": 2.15}], "agreement": {"margin": 0.03, "all methods but RPBE": {"on_each_member's_sign": {"agree": 2, "disagree": 0}, "on_each_pair's_order": {"agree": 1, "disagree": 0}}, "all methods": {"on_each_member's_sign": {"agree": 2, "disagree": 0}, "on_each_pair's_order": {"agree": 1, "disagree": 0}}, "HSE06-D3(BJ) against r²SCAN+rVV10": {"on_each_member's_sign": {"agree": 2, "disagree": 0}, "on_each_pair's_order": {"agree": 1, "disagree": 0}, "mean_difference": 0.02, "mean_absolute_difference_as_percent_of_the_mean_size": 0.7, "mean_absolute_difference_in_changes_between_members_as_percent_of_their_mean_size": 4.3}, "rev-vdW-DF2 against r²SCAN+rVV10": {"on_each_member's_sign": {"agree": 2, "disagree": 0}, "on_each_pair's_order": {"agree": 1, "disagree": 0}, "mean_difference": -0.085, "mean_absolute_difference_as_percent_of_the_mean_size": 3.0, "mean_absolute_difference_in_changes_between_members_as_percent_of_their_mean_size": 1.1}, "RPBE against r²SCAN+rVV10": {"on_each_member's_sign": {"agree": 2, "disagree": 0}, "on_each_pair's_order": {"agree": 1, "disagree": 0}, "mean_difference": -0.345, "mean_absolute_difference_as_percent_of_the_mean_size": 12.1, "mean_absolute_difference_in_changes_between_members_as_percent_of_their_mean_size": 22.6}}}]}